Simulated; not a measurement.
{"formula": "Sc2PTe", "space_group": "R3m", "property": "electric field gradients and quadrupole couplings", "method": {"name": "r²SCAN", "program": "dft", "known_error": "In our tests on 74 crystals, 83 quadrupole couplings of various elements lay typically 10% from the measured ones, and within 25% four times in five, though small ones can be far off."}, "notes": ["The gradients are for atoms at rest. Vzz is the tensor's principal value of largest size. A coupling is the size of eQVzz/h, for the isotope's tabulated quadrupole moment Q (Stone, IAEA, INDC(NDS)-0833, 2021). A site's number counts its element's sites in the structure's order.", "Spin–orbit coupling is left out, which can move the gradients at and beside Te. In our tests it moved some heavy elements' by next to nothing, and Bi's in Bi₂Se₃ by over half."], "caution": "Some of these results are doubtful; see the notes after them.", "structure": {"cell": {"a": 3.862, "c": 20.388}, "sites": [["Sc", "3a", 0, 0, 0], ["Sc", "3a", 0, 0, 0.1958], ["P", "3a", 0, 0, 0.5955], ["Te", "3a", 0, 0, 0.7653]], "relaxed_in": "r²SCAN", "starting_structure": "a calculated one from the Alexandria database"}, "values": {"sites": {"Sc1": {"Vzz_1e21_V_per_m2": -0.57, "asymmetry": 0.0, "Vzz_axis": "along c", "isotope": "45Sc", "quadrupole_coupling_size_MHz": 3.03, "highest_NQR_line_MHz": 0.649}, "Sc2": {"Vzz_1e21_V_per_m2": 0.32, "asymmetry": 0.0, "Vzz_axis": "along c", "isotope": "45Sc", "quadrupole_coupling_size_MHz": 1.68, "highest_NQR_line_MHz": 0.36}, "P": {"Vzz_1e21_V_per_m2": 0.17, "asymmetry": 0.0}, "Te": {"Vzz_1e21_V_per_m2": 5.83, "asymmetry": 0.0}}}, "ground_state": {"method": "r²SCAN", "program": "dft", "energy_above_hull_meV_per_atom": 78, "magnetic_order": "none"}, "notes_on_the_results": {"notes": ["At P and Te, a coarser mesh of k-points may change the gradient by up to a quarter, or by 0.04 × 10²¹ V/m² where it is small.", "The remaining notes are on the crystal's structure and ground state.", "The crystal lies 78 meV per atom above another structure of this formula, one built by analogy with a form of Sc₂CTe, in space group P6_3/mmc."]}, "run_times": {"this_property": ["r²SCAN single point with electric field gradients (4 atoms, 13,500 k-points): 29 s on 16 vCPUs (Intel Xeon).", "r²SCAN single point with electric field gradients (4 atoms, 4,624 k-points): 65 s on 4 vCPUs (Intel Xeon).", "Together these used 12 vCPU-minutes."]}}